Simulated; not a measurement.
{"property": "capture of carriers at a defect's level", "host": "monoclinic HfO₂", "formula": "HfO2", "space_group": "P2_1/c", "defect": "In on a site of Hf next to an interstitial Cu", "symbol": "In_Hf–Cu_i", "level": "(0/-1)", "method": "Every value is calculated by DFT, and not measured, in our plane-wave PAW DFT code. Each is under its method's name: the screened hybrid HSE06; DD-r²SCAN, which is r²SCAN with a share of 1/ε∞ = 0.22 of unscreened exact exchange; the middle-range hybrid HISS; or plain r²SCAN, whose gap is too narrow. The cell has 144 sites, on r²SCAN's lattice, with one mean-value k-point and smooth cutoffs centred on 510 eV (HSE06 and HISS) and 540 eV (DD-r²SCAN and r²SCAN). Each charge's start came from a search of many sites, shapes and spins in r²SCAN and HSE06, on an earlier build. HSE06 relaxed those starts. To find two states that a downhill path joins, one charge's structure is then given the other charge and relaxed. Each method relaxed both states at those spins, and followed each along the line through the minima, with closed shells kept unpolarised. Lower electronic states were searched for at both minima's structures, and not at the other points. The points take a looser SCF tolerance than the default, which moved a test's energy by under 0.2 meV. Where the carrier leaves its orbital on the defect, the difference of the two curves is extended as a straight line. Levels have Kumagai and Oba's correction (Phys. Rev. B 89, 195205), and count from that method's own band edges. The ions beyond the cell are added, as a second vibration that a point charge displaces, to the relaxation energies, Huang–Rhys factors, light, barriers and cross-sections. Cross-sections follow Alkauskas, Yan and Van de Walle (Phys. Rev. B 90, 075202), on each method's anharmonic curves. All take HSE06's electron–phonon coupling with the bands within 26 meV of the edge, uncorrected for the cell's charge, and a point charge's Sommerfeld factor at HSE06's harmonic mean mass. That analysis is by our own code. There is no spin–orbit coupling, dispersion term, vibrational entropy or narrowing of the gap by vibrations.", "lab_check": {"result": "This kind missed most of the marks that were set before it was compared with measurements. Only its levels passed. The figures are HSE06's, mostly for Si, Ge and GaN, and no gate oxide or silicon nitride was checked.", "levels": "Passed in HSE06 and DD-r²SCAN, and missed in the other two. 55 of 57 were found, and missed by 0.13 eV on average (10% of the gap), and by up to 0.67. DD-r²SCAN's missed by 0.13, HISS's by 0.18 and r²SCAN's by 0.28. Differences within a host missed by 0.14 eV, which is 90% of their mean size, though those over 0.2 eV had the right sign in 93% of pairs. The only three in oxides (Ga₂O₃ and ZnO) were all about 0.4 eV too shallow (34 to 71% of their depth). HSE06's gaps of GaN and AlN are 8% too narrow, and the other hybrids' 5 to 16% too wide. Oxides' gaps may be further off.", "relaxation_energies": "Missed. 20 were too large by 0.17 eV on average (53% of the measured mean), as an offset and not a factor, and the other hybrids' were larger still. In GaN about 0.07 eV of that comes from how the measured ones are defined. Changes within a host were good to 28%, and those over 0.1 eV had the right sign in 96% of pairs. Ten phonon energies were 37% too low, largely as they leave out the ions beyond the cell.", "light": "Missed. All 16 energies were too low, by 0.45 eV on average (17%; DD-r²SCAN's missed by 12% and HISS's by 11%) and by up to 1.3 in ZnO, though changes over 0.2 eV within a host all had the right sign. Ten widths in GaN were within 11% on average, but their order was unreliable.", "cross_sections": "Missed badly. 30 of 44 got a value. The 16 that release under three times their relaxation energy were off by a median factor of 10, and by up to 10⁵. The other 14 were off by a median factor of about 6,000, and by up to 10¹⁰ or more, nearly all too low, as were all 7 at attractive centres.", "barriers": "Missed. The cross-sections' own had a value for only 11, which missed by 0.02 eV on average, or as much as their size. Of the 16 classical barriers on the curves, 8 were under 0.1 eV, and the rest were 0.12 to 2.3 eV. So a high barrier or a small cross-section here doesn't show that the real capture is slow."}, "known_error": "A random sample, of 69 levels of 25 defects, was repeated in HSE06 in a cell about twice as large, at one k-point. In gaps over 2 eV the levels moved by 0.3% of the gap on average, the relaxation energies by 1.5% of their mean and the barriers by 5% of theirs. In narrower gaps those were 1.3%, 7% and 27%, the last mostly in a few cases. Cross-sections typically moved under twofold, but at worst by over 10⁵ (in Ge). By the later, fuller set of those repeats, about one in nine distances between the minima, and one in seven Huang–Rhys factors, moved by 10% or more. Searching 26 crossings in all coordinates changed their barriers by about 20% of their mean, and lowered 5 by over 0.1 eV. In a small cell, VASP's HSE06 repeated 172 sums of the two relaxation energies to 0.3% of their mean in the wider gaps, and to 0.5% in the narrower. In one more it ended in another electronic state, and was 55% higher. A barrier that rests on an extended curve is rough. Searching 61 defects again, with three times the random moves, found a lower state at 7 of their 183 stable charges (4%).", "definitions": "Q is the mass-weighted distance along the straight line from the higher charge's minimum (x = 0) to the lower's (x = 1). A charge's relaxation energy is its energy at the other's structure above its own minimum. Its phonon energy is from the cell's curvature along Q about that minimum, and its Huang–Rhys factor counts the phonons in its relaxation. A barrier on the curves is the least classical energy at which the two states meet, with the carrier at its band's edge. Tunnelling or a crossing off the line can make a real activation energy far lower, and a repulsive centre's field adds to it. Marcus's is (released − λ)²/4λ, for the mean relaxation energy λ, where the two are within twofold. A capture is inverted if it releases more than the final charge's relaxation energy. Light's energies are vertical ones, between the level and that band's edge. They're given where they lie in the gap and both charges keep the carrier on the defect, and don't show that it glows. A width is at half height, for a Gaussian. It takes one vibration along the line for all those in the cell, and so is narrower than they would give wherever soft and stiff ones both take part. A cross-section is for direct capture by many phonons alone, into one final structure, and is the coefficient over √(3kT/m), with the density-of-states mass. It leaves out capture through excited or hydrogen-like states, other vibrations, Auger capture and light, so a real one can be far larger. The carrier is taken to be in its band, though many oxides trap holes by themselves. A host's atom between the sites, with an empty site beside it, has sometimes just swung aside by about 1 Å, with its bonds whole. A small v is a vacancy.", "notes_with_values_in_HSE06_unless_they_name_another_method": ["In this host HSE06 traps a hole with no defect, about 0.11 eV from its band's edge. So a defect binds one only by as much as its level is deeper than that.", "Some of these results are doubtful; see the notes after them."], "band_gap_eV": {"HSE06": 5.72, "DD-r²SCAN": 6.58, "HISS": 6.58, "r²SCAN": 4.59}, "level_above_valence_band_eV": {"HSE06": 5.45, "DD-r²SCAN": 6.03, "HISS": 6.27, "r²SCAN": 4.61}, "distance_between_the_minima_u½Å": {"HSE06": 2.67, "DD-r²SCAN": 2.93, "HISS": 2.88, "r²SCAN": 2.83}, "longest_move_of_an_atom_Å": {"HSE06": 0.23, "DD-r²SCAN": 0.24, "HISS": 0.26, "r²SCAN": 0.23}, "part_of_each_relaxation_energy_from_ions_beyond_the_cell_eV": 0.28, "states": [{"charge": 0, "net_spin_μB": 0, "structure_in_HSE06": "One Cu lies between the sites, with 5 O at 1.99 to 2.31 Å, 1 In at 2.45 Å and 2 Hf at 2.66 to 2.80 Å. One In lies on a 7-fold site of Hf, with 7 O at 2.12 to 2.48 Å and 1 Cu at 2.45 Å. Those two atoms are 2.45 Å apart.", "relaxation_energy_eV": {"HSE06": 1.2, "DD-r²SCAN": 1.3, "HISS": 1.37, "r²SCAN": 1.09}, "phonon_energy_meV": {"HSE06": 35, "DD-r²SCAN": 34, "HISS": 35, "r²SCAN": 30}, "Huang_Rhys_factor": {"HSE06": 30.0, "DD-r²SCAN": 34.0, "HISS": 34.0, "r²SCAN": 30.0}}, {"charge": -1, "net_spin_μB": 1, "structure_in_HSE06": "One Cu lies between the sites, with 5 O at 1.99 to 2.55 Å, 1 In at 2.42 Å and 3 Hf at 2.72 to 2.83 Å. One In lies on a 7-fold site of Hf, with 7 O at 2.13 to 2.66 Å and 1 Cu at 2.42 Å. Those two atoms are 2.42 Å apart.", "relaxation_is_a_rough_one_from_an_extended_curve_in": "HSE06, DD-r²SCAN, HISS and r²SCAN", "relaxation_energy_eV": {"HSE06": 1.0, "DD-r²SCAN": 1.09, "HISS": 1.17, "r²SCAN": 0.78}, "phonon_energy_meV": {"HSE06": 29, "DD-r²SCAN": 29, "HISS": 30, "r²SCAN": 25}, "Huang_Rhys_factor": {"HSE06": 28.0, "DD-r²SCAN": 32.0, "HISS": 33.0, "r²SCAN": 24.0}}], "electron_capture": {"reaction": "In_Hf–Cu_i(0) + e⁻ → In_Hf–Cu_i(-1)", "centre": "neutral", "energy_released_eV": {"HSE06": 0.27, "DD-r²SCAN": 0.55, "HISS": 0.3, "r²SCAN": -0.02}, "barrier_rests_on_an_extended_curve_in": "HSE06, DD-r²SCAN, HISS and r²SCAN", "barrier_on_the_curves_eV": {"DD-r²SCAN": 0.08}, "Marcus's_barrier_eV": {"HSE06": 0.16, "DD-r²SCAN": 0.09, "HISS": 0.18, "r²SCAN": 0.24}, "absorbed_light_that_frees_the_carrier_eV": {"HSE06": 1.47, "DD-r²SCAN": 1.85, "HISS": 1.67, "r²SCAN": 1.07}, "direct_multiphonon_cross_section_at_300_K_cm²": {"HSE06": 7.2e-17, "DD-r²SCAN": 1.4e-15, "HISS": 2.5e-17, "r²SCAN": 2.6e-18}, "its_range_among_the_hybrids_in_decades": 1.7, "in_HSE06": {"coupling_eV_per_u½Å": 0.031, "coupling_taken_at": "In_Hf–Cu_i(-1)", "Sommerfeld_factor_at_300_K": 1.0, "coefficient_at_300_K_cm³_per_s": 6.7e-10, "cross_section_cm²": {"150 K": 9.2e-18, "450 K": 2e-16}, "its_activation_energy_near_300_K_eV": 0.07}}, "hole_capture": {"reaction": "In_Hf–Cu_i(-1) + h⁺ → In_Hf–Cu_i(0)", "centre": "attractive", "energy_released_eV": {"HSE06": 5.45, "DD-r²SCAN": 6.03, "HISS": 6.27, "r²SCAN": 4.61}, "barrier_on_the_curves_eV": {"HSE06": "over 2.5", "DD-r²SCAN": "over 2.5", "HISS": "over 2.5", "r²SCAN": "over 2.5"}, "Marcus's_barrier_eV": {"HSE06": "over 2.5", "DD-r²SCAN": "over 2.5", "HISS": "over 2.5", "r²SCAN": "over 2.5"}, "emitted_light_eV": {"HSE06": 4.25, "DD-r²SCAN": 4.73, "HISS": 4.9, "r²SCAN": 3.52}, "its_width_at_0_K_eV": {"HSE06": 0.54, "DD-r²SCAN": 0.55, "HISS": 0.57, "r²SCAN": 0.52}, "doubts_on_the_cross_section": "In HSE06 the capture releases over three times its relaxation energy, where one vibration gives far too little, and other routes usually take over. An attractive centre often captures much faster through its hydrogen-like states.", "direct_multiphonon_cross_section_at_300_K_cm²": {"HSE06": "under 1e-24", "DD-r²SCAN": "under 1e-24", "HISS": "under 1e-24", "r²SCAN": "under 1e-24"}, "in_HSE06": {"coupling_eV_per_u½Å": 0.022, "coupling_taken_at": "In_Hf–Cu_i(-1)", "Sommerfeld_factor_at_300_K": 15.0}}, "agreement_between_methods": {"the_level_lies": {"in the gap's upper half": "HSE06, DD-r²SCAN and HISS", "outside the gap": "r²SCAN"}, "the_lower_barrier_on_the_curves_is": {"the electron's": "HSE06, DD-r²SCAN, HISS and r²SCAN"}, "the_electron's_capture_is": {"not inverted": "HSE06, DD-r²SCAN, HISS and r²SCAN"}, "the_hole's_capture_is": {"inverted": "HSE06, DD-r²SCAN, HISS and r²SCAN"}, "range_of_λ_among_the_hybrids_as_percent_of_its_mean": 14}, "atoms_in_HSE06": {"orbital_that_takes_the_carrier": "By Löwdin's projections at x = 0.5 and one k-point, which can make like atoms differ, it has 34% on In1 (mostly s), 9% on Cu1 (mostly s) and 6% on O3 (mostly p), and 5% on the half of the atoms that is furthest from the defect.", "bonds_and_near_distances_that_change_most_Å_from_0_to_-1": ["O8–Cu1 2.285 → 2.551", "O3–In1 2.308 → 2.563", "O6–Cu1 2.308 → 2.525", "O9–In1 2.477 → 2.658", "Hf2–O3 2.282 → 2.157", "O7–In1 2.174 → 2.259"], "columns": "atom | place at x = 0, in Å from the defect's middle | move to x = 1, in Å | moments at x = 0 and 1, in μB | Bader charges likewise", "nearest_atoms": ["Cu1 | 0.60 -0.25 -1.04 | -0.13 -0.01 -0.07 | 0.00 0.13 | 0.65 0.49", "In1 | -0.60 0.25 1.04 | 0.08 0.01 0.00 | 0.00 0.30 | 1.99 1.61", "O1 | 1.16 0.93 -2.54 | 0.00 0.00 0.01 | 0.00 0.02 | -1.35 -1.35", "O2 | 1.73 -1.80 -1.61 | -0.03 0.02 0.03 | 0.00 0.00 | -1.35 -1.36", "O3 | -1.17 -1.23 -0.64 | -0.11 -0.15 -0.13 | 0.00 0.09 | -1.37 -1.37", "O4 | 0.26 0.92 2.85 | 0.01 -0.02 0.06 | 0.00 0.01 | -1.35 -1.35", "O5 | -2.17 1.41 1.88 | -0.01 0.02 0.02 | 0.00 0.02 | -1.39 -1.40", "O6 | 1.26 -0.86 1.09 | 0.10 -0.05 0.08 | 0.00 0.07 | -1.34 -1.34", "O7 | -1.66 -1.35 2.05 | -0.03 -0.03 0.00 | 0.00 0.02 | -1.38 -1.39", "O8 | 0.65 1.75 0.07 | -0.03 0.21 0.07 | 0.00 0.07 | -1.33 -1.33", "O9 | -1.74 1.35 -0.87 | -0.09 0.08 -0.09 | 0.00 0.05 | -1.39 -1.39", "Hf1 | 2.94 -0.19 -2.30 | -0.02 0.00 0.02 | 0.00 0.01 | 2.73 2.73", "O10 | -0.71 -1.32 -3.22 | 0.02 0.00 -0.04 | 0.00 0.00 | -1.42 -1.42", "Hf2 | -0.09 -2.85 -1.83 | -0.02 -0.01 0.00 | 0.00 0.01 | 2.74 2.74"]}, "curves_in_HSE06": {"columns": "x | Q in u½Å | the cell's energy in eV above its own minimum, of In_Hf–Cu_i(0) | of In_Hf–Cu_i(-1). Brackets mark a point that the curve leaves out, as one charge's electrons are changing their state there or before it, and a dash one that wasn't obtained.", "points": ["-1.43 | -3.81 | 2.634 | (2.983)", "-1.08 | -2.90 | 1.426 | (1.792)", "-0.74 | -1.97 | 0.621 | (1.001)", "-0.38 | -1.01 | 0.155 | (0.545)", "0.00 | 0.00 | 0.000 | (0.389)", "0.25 | 0.67 | 0.062 | (0.338)", "0.50 | 1.34 | 0.241 | 0.171", "0.75 | 2.00 | 0.528 | 0.045", "1.00 | 2.67 | 0.915 | 0.000", "1.44 | 3.86 | 1.826 | 0.151", "1.88 | 5.03 | 2.980 | 0.601", "2.35 | 6.26 | 4.444 | 1.395", "2.84 | 7.59 | 6.262 | 2.590"]}, "host_crystal": {"primitive_cell_Å": ["5.1136 0.0000 -0.0068", "0.0000 5.1816 0.0000", "-0.8647 0.0000 5.2237"], "supercell_matrix": [[-1, 2, -1], [1, 2, 1], [2, -1, -1]], "nearest_image_Å": 12.4, "means_over_directions_in_r²SCAN": {"optical_permittivity": 4.55, "static_permittivity": 17.6, "mean_longitudinal_optical_phonon_meV": 83}, "masses_of_one_band_and_valley_in_HSE06": {"electron": {"density_of_states": 1.6, "harmonic_mean": 1.3}, "hole": {"density_of_states": 3.1, "harmonic_mean": 2.7}}}, "notes_on_the_results": {"notes_with_values_in_HSE06_unless_they_name_another_method": ["This In_Hf–Cu_i(-1) lies 0.18 eV above the lowest that was found at that charge, and so is metastable. The level between the two charges' lowest states is at 5.27 eV from the valence band's edge.", "In_Hf–Cu_i(-1) is never the lowest charge (a negative U), by at least 0.25 eV: 0 and -2 are equal at 5.02 eV from the valence band's edge.", "In r²SCAN the level lies outside the gap, so one of the two charges would give up its carrier to a band."]}, "run_times": ["HSE06 relaxation and search for lower electronic states in our DFT code, 4 runs (145 atoms): 31 to 70 s each on one H100.", "HSE06 in our DFT code: both charges' relaxations, the points of both curves, and the searches for lower electronic states (145 atoms): 262 s on one H100.", "HSE06 relaxation of the perfect supercell, and band edges in the primitive cell, in our DFT code (144 atoms): 19 s on one H200.", "HSE06 electron–phonon couplings with the band edges in our DFT code (145 atoms): 119 s on one H100.", "DD-r²SCAN in our DFT code: both charges' relaxations, the points of both curves, and the searches for lower electronic states (145 atoms): 334 s on one H100.", "DD-r²SCAN relaxation of the perfect supercell, and band edges in the primitive cell, in our DFT code (144 atoms): 17 s on one H200.", "HISS in our DFT code: both charges' relaxations, the points of both curves, and the searches for lower electronic states (145 atoms): 391 s on one H100.", "HISS relaxation of the perfect supercell, and band edges in the primitive cell, in our DFT code (144 atoms): 49 s on one H200.", "r²SCAN in our DFT code: both charges' relaxations, the points of both curves, and the searches for lower electronic states (145 atoms): 1,745 s on 32 vCPUs (AMD EPYC 9755).", "r²SCAN relaxation of the perfect supercell, and band edges in the primitive cell, in our DFT code (144 atoms): 20 s on 32 vCPUs (AMD EPYC)."]}